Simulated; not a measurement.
{"formula": "CsNbB2O6", "space_group": "Pmn2_1", "property": "the gap and the moments in a hybrid functional", "method": {"name": "a hybrid functional, starting from the crystal as relaxed in r²SCAN", "program": "dft", "settings": {"hybrid": "B3LYP"}, "run_in": "B3LYP", "as_run": ["The DFT code calculated the crystal as relaxed in r²SCAN, with no atom moved, in B3LYP, which has 20% exact exchange at every range, with parameters fitted to molecules."], "in_general": "Bands and any moments are made self-consistent in the hybrid from the ground state's magnetic order, with atoms held and without spin–orbit coupling. The less a crystal screens, the more exact exchange it needs. In our tests against 125 nonmagnetic solids' measured gaps, HSE06 was mostly nearer where PBE0 gave under 5 eV, which averaged 0.5 too wide. PBE0 was nearer above. Beyond 6.5 eV both fell short. The DFT code gives the levels and the moments, and our own scripts find the band edges among them."}, "notes": ["The DFT code calculated the crystal as relaxed in r²SCAN, with no atom moved, in B3LYP, which has 20% exact exchange at every range, with parameters fitted to molecules."], "values": {"band_gap_by_B3LYP_in_eV": 5.15}, "structure": {"cell": {"a": 7.579, "b": 3.996, "c": 9.766}, "sites": [["Cs", "2a", 0, 0.0305, 0], ["Nb", "2a", 0, 0.3859, 0.3897], ["B", "4b", 0.1632, 0.5111, 0.678], ["O", "2a", 0, 0.5346, 0.7439], ["O", "2a", 0, 0.937, 0.3889], ["O", "4b", 0.1765, 0.4408, 0.5429], ["O", "4b", 0.191, 0.4346, 0.2551]], "relaxed_in": "r²SCAN", "starting_structure": "a measured one from the Crystallography Open Database"}, "notes_on_the_results": {"notes": ["Band gap (B3LYP): 5.15 eV, indirect, from the zone-boundary point k = (0, 0.5, 0) to Γ. The least direct gap is 5.41 eV, at Γ. r²SCAN's own gap is 3.81 eV, and its least direct gap is 4.00 eV. Here k is in the reciprocal axes of the conventional cell."]}, "run_times": {"this_calculation": ["B3LYP single point with band energies (20 atoms, 20 k-points, bands at 7 k-points): 34 s on 16 vCPUs (Intel Xeon)."]}}